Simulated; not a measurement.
{"formula": "ThB2C", "space_group": "R-3m", "property": "Bader charges", "method": {"name": "r²SCAN, with Bader's analysis of the density", "program": "our DFT code", "known_error": "In our tests on over 100 crystals, our DFT code's and VASP's mean charges of an element differed by 0.01 e in the median, and by about 0.3 e at most, in perchlorates, where our DFT code's match a calculation with all the electrons."}, "notes": ["A Bader charge is not an oxidation state: in a salt it's usually smaller, and in an alloy it also counts how the atoms share the space.", "Our own script averages the atoms' charges, and gives any maximum of the density on a bond between two like atoms of a non-metal or metalloid to those atoms.", "Electrons between the atoms, as in an electride, count as an atom's unless the density has a maximum there.", "The values leave out spin–orbit coupling."], "structure": {"cell": {"a": 6.7, "c": 11.484}, "sites": [["Th", "3a", 0, 0, 0], ["Th", "6c", 0, 0, 0.3157], ["B", "18g", 0.2767, 0, 0.5], ["C", "9d", 0.5, 0, 0.5]], "relaxed_in": "r²SCAN", "starting_structure": "a calculated one from the Materials Project"}, "values": {"mean_charges_e": {"Th": 1.97, "B": 0.27, "C": -2.5}, "mean_basin_volumes_Å3": {"Th": 19.8, "B": 8.0, "C": 13.7}}, "ground_state": {"method": "r²SCAN", "program": "our DFT code", "energy_above_hull_meV_per_atom": 0, "magnetic_order": "none"}, "run_times": {"this_property": ["Our DFT code, r²SCAN single point with Bader charges (12 atoms, 9×9×9 k-mesh): 35 s on 4 vCPUs (Intel Xeon)."]}}